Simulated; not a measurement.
{"guest": "W", "face": "Mo₃Si(110)", "about": "W in place of Mo, from the face inwards. That bears on whether it gathers at the face of a growing film of Mo3Si, or is buried in it. The face was cut from the crystal with a = 4.89 Å, with Si outermost.", "method": "Plane-wave PAW DFT in VASP 6.6.1, with its usual datasets at 450 eV. rev-vdW-DF2 made the structures, from the proposals of the learned potential PET-MAD. RPBE, BEEF-vdW and r²SCAN+rVV10 are single points on those, with all lengths scaled to each one's own lattice. The face is an ideal one, in a small cell with no other defect, and energies are electronic unless they say otherwise. The slab is Mo36Si16, 10.1 Å thick with its lowest 16 atoms held, in a cell of 0.68 nm² by 23.9 Å. Its k-mesh is 3×3 for structures and 4×4 shifted for energies, which are extrapolated from a Gaussian smearing of 0.2 eV, and have a dipole correction. The slab's runs have no spin, and each state was tested for a magnet from one start in rev-vdW-DF2. Against rev-vdW-DF2's, lengths are +0.8% in RPBE, +0.4% in BEEF-vdW, -0.2% in r²SCAN+rVV10. The guest is counted from solid W, and the atom that it replaces from solid Mo, which needn't be in equilibrium with this compound.", "search": "One Mo atom was replaced in each of 4 of its planes. At each site, PET-MAD relaxed 32 starts up to 1.5 Å off the site, and DFT the lowest one or two that stayed within 2.4 Å of it and left the other atoms on theirs. Any structure in which whole planes of the film had slid was set aside, even if lower, since these values are for the unfaulted film. The guest may be lower between the atoms, on top of the face, or where a neighbour has filled the site, none of which is sought here, and nor is any barrier.", "known_errors": ["Our check against measurements, mostly quoted ones, had only lone atoms in pure metals, with no halogen and only two on a lattice site. It added the interstitials' zero-point energies. For the deepest H's energy against the enthalpy of solution in the bulk, in 14 cases (H), rev-vdW-DF2 was off by a mean 0.11 eV (24% of their mean size), and by 21% in the changes between them, which met our mark. The first figure is 42% in RPBE, 52% in BEEF-vdW and 23% in r²SCAN+rVV10. For the face's state against the deepest, beside the enthalpy of segregation, in 15 cases (C, S, Si and H), rev-vdW-DF2 was off by a mean 0.29 eV (23% of their mean size), and by 56% in the changes between them, which missed our mark. The first figure is 25% in RPBE, 25% in BEEF-vdW and 30% in r²SCAN+rVV10. Those on a lattice site were off by 0.70 eV (50%) and 0.75 eV (79%), against measurements that we had marked beforehand as weak.", "In random samples, the differences between a case's states and tops moved by a mean 0.01 eV (1% of their mean size) and at most 0.10 eV, in 174 cases, with two more k-points each way in rev-vdW-DF2. Lone atoms' formation energies then moved by a mean 0.01 eV (1% of their mean size) and at most 0.14 eV, in 171 cases. The Bader charges' grid wasn't tested.", "Our DFT code, a second code with its own datasets, differed on the energies between states and tops by a mean 0.02 eV (1% of their mean size) and at most 0.14 eV, in 122 cases, and in r²SCAN+rVV10 by a mean 0.02 eV (1% of their mean size) and at most 0.15 eV, in 122 cases. It didn't repeat the formation energies.", "On lattice sites, a larger slab moved those differences in rev-vdW-DF2 by a mean 0.11 eV (13% of their mean size) and at most 0.53 eV, in 18 cases, and the formation energies by a mean 0.09 eV (5% of their mean size) and at most 0.59 eV, in 20 cases.", "Between the atoms, a larger slab moved those differences in rev-vdW-DF2 by a mean 0.08 eV (4% of their mean size) and at most 0.37 eV, in 9 cases, and the formation energies by a mean 0.05 eV (4% of their mean size) and at most 0.20 eV, in 9 cases.", "With three times the starts, on the same potential, 1 of 119 states and 1 of 15 tops were new or over 0.05 eV lower."], "sites": [{"site_under_the_outermost_atoms_Å": 0.6, "the_guest_lies": "in the site", "formation_energy_eV": {"rev-vdW-DF2": 0.39, "RPBE": 0.39, "BEEF-vdW": 0.41, "r²SCAN+rVV10": 0.42, "range": "0.03 eV, 7% of their mean size", "signs": "agree"}, "energy_over_that_at_4.1_Å_eV": {"rev-vdW-DF2": 0.04, "RPBE": 0.05, "BEEF-vdW": 0.05, "r²SCAN+rVV10": 0.05, "range": "0.01 eV, of values near zero", "signs": "agree"}, "in_rev-vdW-DF2": {"move_off_the_site_Å": 0.02, "height_over_the_clean_face's_outermost_atoms_Å": -0.58, "nearest_neighbours_Å": {"Mo": [2.5, 2.94, 2.94, 3.04, 3.04, 3.09, 3.09], "Si": [2.61, 2.61, 2.66, 2.77]}, "bader_charge_e": 0.28, "largest_move_of_a_film_atom_Å": 0.02, "it_and_its_neighbours_Å": "W 0.00 0.00 -0.58; Mo -1.41 1.00 -2.39; Si 1.98 1.59 0.01; Si -0.83 -2.40 0.01; Si -2.12 1.50 0.00; Si 0.63 -0.45 -3.23; Mo 2.75 -0.44 -1.53; Mo 1.33 -2.44 -1.53; Mo 1.26 2.11 -2.37; Mo -1.57 -1.89 -2.37; Mo -2.95 -0.90 -0.56; Mo -0.13 3.09 -0.56"}}, {"site_under_the_outermost_atoms_Å": 1.5, "the_guest_lies": "in the site", "formation_energy_eV": {"rev-vdW-DF2": 0.31, "RPBE": 0.31, "BEEF-vdW": 0.33, "r²SCAN+rVV10": 0.33, "range": "0.02 eV, 6% of their mean size", "signs": "agree"}, "energy_over_that_at_4.1_Å_eV": {"rev-vdW-DF2": -0.04, "RPBE": -0.04, "BEEF-vdW": -0.03, "r²SCAN+rVV10": -0.04, "range": "0.01 eV, of values near zero", "signs": "too near zero to tell"}, "in_rev-vdW-DF2": {"move_off_the_site_Å": 0.0, "height_over_the_clean_face's_outermost_atoms_Å": -1.53, "nearest_neighbours_Å": {"Mo": [2.46, 2.46, 2.95, 2.95, 2.97, 2.97, 3.08, 3.08], "Si": [2.65, 2.65, 2.71, 2.71]}, "bader_charge_e": 0.1, "largest_move_of_a_film_atom_Å": 0.02, "it_and_its_neighbours_Å": "W 0.00 0.00 -1.53; Mo -1.42 -2.01 -1.53; Mo 1.42 2.01 -1.53; Si 0.76 -2.03 0.00; Si -0.76 2.03 0.00; Si -2.12 0.00 -3.23; Si 2.12 0.00 -3.23; Mo -2.75 0.45 -0.57; Mo 2.75 -0.45 -0.57; Mo 0.00 1.50 -4.09; Mo 0.00 -1.50 -4.09; Mo -1.49 2.55 -2.38; Mo 1.50 -2.55 -2.38"}}, {"site_under_the_outermost_atoms_Å": 2.4, "the_guest_lies": "in the site", "formation_energy_eV": {"rev-vdW-DF2": 0.3, "RPBE": 0.3, "BEEF-vdW": 0.31, "r²SCAN+rVV10": 0.31, "range": "0.01 eV, 3% of their mean size", "signs": "agree"}, "energy_over_that_at_4.1_Å_eV": {"rev-vdW-DF2": -0.05, "RPBE": -0.05, "BEEF-vdW": -0.05, "r²SCAN+rVV10": -0.06, "range": "0.01 eV, of values near zero", "signs": "agree"}, "in_rev-vdW-DF2": {"move_off_the_site_Å": 0.01, "height_over_the_clean_face's_outermost_atoms_Å": -2.37, "nearest_neighbours_Å": {"Mo": [2.5, 2.53, 2.88, 2.88, 2.98, 2.98, 3.04, 3.04, 3.07, 3.07], "Si": [2.55, 2.64, 2.77, 2.77]}, "bader_charge_e": 0.09, "largest_move_of_a_film_atom_Å": 0.03, "it_and_its_neighbours_Å": "W 0.00 0.00 -2.37; Mo 1.40 -0.99 -0.54; Mo -1.50 1.06 -4.10; Si -0.73 0.52 0.02; Si 2.04 -1.44 -3.23; Si -2.21 -1.43 -3.23; Si 0.62 2.56 -3.23; Mo 2.66 1.12 -2.38; Mo -0.17 -2.88 -2.38; Mo -0.09 -1.44 -4.98; Mo 1.33 0.56 -4.97; Mo -1.56 -1.89 -0.57; Mo 1.26 2.10 -0.57; Mo -2.91 0.56 -1.53; Mo -1.49 2.55 -1.53"}}, {"site_under_the_outermost_atoms_Å": 4.1, "the_guest_lies": "in the site", "formation_energy_eV": {"rev-vdW-DF2": 0.35, "RPBE": 0.35, "BEEF-vdW": 0.36, "r²SCAN+rVV10": 0.37, "range": "0.02 eV, 6% of their mean size", "signs": "agree"}, "in_rev-vdW-DF2": {"move_off_the_site_Å": 0.01, "height_over_the_clean_face's_outermost_atoms_Å": -4.09, "nearest_neighbours_Å": {"Mo": [2.45, 2.52, 2.96, 2.96, 2.99, 2.99, 2.99, 2.99, 3.0, 3.0], "Si": [2.73, 2.73, 2.74, 2.76]}, "bader_charge_e": 0.07, "largest_move_of_a_film_atom_Å": 0.03, "it_and_its_neighbours_Å": "W 0.00 0.00 -4.09; Mo -1.41 1.00 -5.82; Mo 1.50 -1.06 -2.36; Si -0.71 -2.49 -3.23; Si 2.11 1.50 -3.23; Si -2.12 1.50 -3.23; Si 0.69 -0.49 -6.71; Mo 0.00 1.50 -1.53; Mo -1.42 -0.50 -1.53; Mo 1.38 2.01 -5.81; Mo -1.44 -1.98 -5.81; Mo 1.40 -2.49 -4.98; Mo 2.81 -0.49 -4.98; Mo -2.84 -0.99 -4.09; Mo -0.01 3.00 -4.09"}}], "run_times": ["rev-vdW-DF2 single points on a crystal at several volumes in VASP, 3 runs (1 to 8 atoms): 353 to 710 s each on 16 vCPUs (AMD EPYC).", "RPBE single points on a crystal at several volumes in VASP, 3 runs (1 to 8 atoms): 21 to 120 s each on 16 vCPUs (AMD EPYC).", "BEEF-vdW single points on a crystal at several volumes in VASP, 3 runs (1 to 8 atoms): 228 to 517 s each on 16 vCPUs (AMD EPYC, Intel Xeon).", "r²SCAN+rVV10 single points on a crystal at several volumes in VASP, 3 runs (1 to 8 atoms): 94 to 455 s each on 16 vCPUs (AMD EPYC).", "a search with the learned potential PET-MAD, 5 runs (52 atoms): 33 to 55 s each on 16 vCPUs (AMD EPYC, Intel Xeon).", "rev-vdW-DF2 relaxation of a slab in VASP, with the learned potential PET-MAD choosing the steps, 6 runs (52 atoms): 652 to 1,158 s each on 16 vCPUs (AMD EPYC, Intel Xeon).", "rev-vdW-DF2 single point on a slab in VASP, with Bader's charges by critic2, 5 runs (52 atoms): 530 to 907 s each on 16 vCPUs (AMD EPYC).", "RPBE, BEEF-vdW and r²SCAN+rVV10 single points on a slab in VASP, 5 runs (52 atoms): 2,518 to 2,830 s each on 16 vCPUs (AMD EPYC, Intel Xeon).", "rev-vdW-DF2 test for spin in VASP, 5 runs (52 atoms): 1,137 to 2,723 s each on 16 vCPUs (AMD EPYC, Intel Xeon)."]}